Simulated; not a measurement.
{"formula": "Sr2PdAuIn4", "space_group": "Amm2", "property": "Mössbauer parameters", "of": {"nucleus": "197Au"}, "method": {"name": "r²SCAN", "program": "dft", "known_error": "Those of linear gold(I) were 11 to 38% too small, and those of square-planar gold(III) up to 1.9 mm/s off, most of all where the measured one is near zero."}, "notes": ["Spin–orbit coupling is left out, which can move the gradients at and beside Au and In. In our tests it moved some heavy elements' by next to nothing, and Bi's in Bi₂Se₃ by over half.", "Where the asymmetry is near 1, the signs and Vzz's axis say little.", "The line was fitted to shifts from −1.47 to +2.45 mm/s, so one outside that range may be further off."], "values": {"sites": {"Au": {"isomer_shift_mm_per_s": null, "quadrupole_splitting_mm_per_s": 1.22, "Vzz_1e21_V_per_m2": 10.0, "asymmetry": 0.97}}}, "structure": {"cell": {"a": 7.871, "b": 4.593, "c": 11.173}, "sites": [["Sr", "2a", 0, 0, 0], ["Sr", "2b", 0.5, 0, 0.1273], ["Pd", "2a", 0, 0, 0.2793], ["Au", "2b", 0.5, 0, 0.8435], ["In", "4c", 0.1916, 0, 0.711], ["In", "4c", 0.2996, 0, 0.4134]], "relaxed_in": "r²SCAN", "starting_structure": "a calculated one from the Open Quantum Materials Database"}, "ground_state": {"method": "r²SCAN", "program": "dft", "energy_above_hull_meV_per_atom": 4, "magnetic_order": "none"}, "notes_on_the_results": {"notes": ["The parameters are for atoms at rest. Velocities are for the γ ray of 77.3 keV. The splitting has the sign of eQVzz, for the ground level's tabulated quadrupole moment Q of +547 mb (Stone, IAEA, INDC(NDS)-0833, 2021).", "At Au the isomer shift comes out as +3.86 mm/s.", "At Au the asymmetry is so near 1 that the quadrupole splitting and Vzz have no sign.", "By Löwdin's projections in the DFT code, Au's d orbitals hold 9.61 electrons, and dxy + dx²−y² − (dxz + dyz)/2 − dz² is 0.00, with z along the axis of Vzz. These counts move charge from anions to cations, so they compare only between sites with like neighbours, and to about 0.03 electron. A positive imbalance makes Vzz more positive, but uneven p orbitals, which aren't counted, often outweigh it.", "The isomer shift is against a source in Pt, from the density at the nucleus by a straight line that is fitted to the measured shifts of 12 sites. It misses those by nearly a fifth of their range, so the shift isn't given as a value."]}, "run_times": {"this_property": ["r²SCAN single point with electric field gradients (8 atoms, 2,160 k-points): 2.8 min on 4 vCPUs (Intel Xeon).", "r²SCAN single point with electric field gradients on a coarser k-mesh as a check (8 atoms, 960 k-points): 1.8 min on 4 vCPUs (Intel Xeon).", "r²SCAN single point (8 atoms, 480 k-points): 61 s on 4 vCPUs (AMD EPYC).", "Together these used 22 vCPU-minutes."]}}